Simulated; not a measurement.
{"formula": "RbAgSbCl6", "space_group": "P312", "property": "Bader charges", "method": {"name": "r²SCAN+rVV10, with Bader's analysis of the density", "program": "our DFT code", "known_error": "In our tests on over 100 crystals, our DFT code's and VASP's mean charges of an element differed by 0.01 e in the median, and by about 0.3 e at most, in perchlorates, where our DFT code's match a calculation with all the electrons."}, "notes": ["A Bader charge is not an oxidation state: in a salt it's usually smaller, and in an alloy it also counts how the atoms share the space.", "Our own script averages the atoms' charges, and gives any maximum of the density on a bond between two like atoms of a non-metal or metalloid to those atoms.", "The values leave out spin–orbit coupling.", "The remaining notes are on the crystal's structure and ground state.", "r²SCAN+rVV10 can choose the wrong magnetic order, or give one to a crystal that really has none."], "caution": "The crystal's structure or ground state is in some doubt; see the notes after the results.", "structure": {"cell": {"a": 6.876, "c": 6.913}, "sites": [["Rb", "1a", 0, 0, 0], ["Ag", "1d", "1/3", "2/3", 0.5], ["Sb", "1f", "2/3", "1/3", 0.5], ["Cl", "6l", 0.381, 0.0221, 0.713]], "relaxed_in": "r²SCAN+rVV10", "starting_structure": "a calculated one from the Alexandria database"}, "values": {"mean_charges_e": {"Rb": 0.88, "Ag": 0.65, "Sb": 1.96, "Cl": -0.58}, "mean_basin_volumes_Å3": {"Rb": 28.9, "Ag": 19.6, "Sb": 15.5, "Cl": 33.7}}, "ground_state": {"method": "r²SCAN+rVV10", "program": "our DFT code", "energy_above_hull_meV_per_atom": 91, "magnetic_order": "antiferromagnetic", "kind_of_order_is_decided_in_this_method": false}, "notes_on_the_results": {"notes": ["The basins leave out 6% of the cell, where the density is under 0.001 electrons per bohr³.", "The remaining notes are on the crystal's structure and ground state.", "The magnetic order is undecided, since the lowest states are too close to rank with confidence.", "The gap depends on the order: in r²SCAN+rVV10 and on the same k-points, another state, with a net moment of 1.0 μB per formula unit, has a gap that is 0.26 eV narrower.", "In r²SCAN+rVV10, a gap as narrow as this crystal's is often half the real one, or less."]}, "run_times": {"this_property": ["Our DFT code, r²SCAN+rVV10 single point with Bader charges (18 atoms, 75 k-points, spin-polarised): 41 s on 16 vCPUs (Intel Xeon)."]}}